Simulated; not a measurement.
{"formula": "SrCaF4", "space_group": "I4_1/amd", "property": "elastic stiffness", "method": {"name": "r²SCAN, from the stresses under strains of about 1% with the atoms relaxed, at 0 K", "program": "dft", "known_error": "In our tests of r²SCAN on semiconductors and insulators without moments, the bulk modulus was typically 6% from the measured one (167 crystals), and the shear modulus 4%, mostly too high (57)."}, "notes": ["The constants are the independent ones, in Voigt's notation, with x along a and y in the plane of a and b.", "The first three moduli are a polycrystal's, as Hill's means of Reuss's and Voigt's bounds, and they give the sound speeds and the Debye temperature. The hydrostatic bulk modulus is a single crystal's, in the limit of zero pressure. The minimum conductivity is Cahill's estimate of what vibrations alone would carry in the same solid fully disordered, at high temperature, and isn't the crystal's.", "An elastically stable crystal can still have unstable vibrations.", "The remaining notes are on the crystal's structure and ground state.", "The gap of a halide in r²SCAN is typically 25 to 35% too narrow, by our tests."], "structure": {"origin_choice": 2, "cell": {"a": 5.629, "c": 11.193}, "sites": [["Sr", "4a", 0, 0.75, 0.125], ["Ca", "4b", 0, 0.25, 0.375], ["F", "16f", 0.2638, 0, 0]], "relaxed_in": "r²SCAN", "starting_structure": "a calculated one from the Alexandria database"}, "values": {"bulk_modulus_GPa": 81.2, "shear_modulus_GPa": 38.2, "young_modulus_GPa": 99.1, "poisson_ratio": 0.3, "elastically_stable": true, "elastic_constants_GPa": {"C11": 147, "C12": 50.2, "C13": 48.2, "C33": 144, "C44": 33.2, "C66": 31.3}, "density_g_per_cm3": 3.82, "hydrostatic_bulk_modulus_GPa": 81.2, "bulk_modulus_bounds_GPa": [81.2, 81.2], "shear_modulus_bounds_GPa": [37.5, 39.0], "universal_anisotropy_index": 0.2, "bulk_over_shear_modulus": 2.13, "young_moduli_along_x_y_z_GPa": [122, 122, 120], "linear_compressibilities_along_x_y_z_per_TPa": [4.03, 4.03, 4.26], "longitudinal_sound_speed_km_per_s": 5.89, "transverse_sound_speed_km_per_s": 3.16, "mean_sound_speed_km_per_s": 3.53, "debye_temperature_K": 429, "minimum_lattice_thermal_conductivity_W_per_m_K": 1.1}, "measured": ["Measured on Ca0.5Sr0.5F2 (alloy, Fm-3m): Debye temperature 346 K (diffraction, X-ray Debye-Waller factor)."], "ground_state": {"method": "r²SCAN", "program": "dft", "energy_above_hull_meV_per_atom": 14, "magnetic_order": "none"}, "run_times": {"this_property": ["r²SCAN relaxation in a fixed cell for the elastic constants, 4 runs (12 atoms, 5×5×5 k-mesh): from 6 s (3 steps) to 10 s (4 steps) on 16 vCPUs (AMD EPYC), summing to 33 s."]}}